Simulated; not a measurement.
{"film": "amorphous In–Ga–Zn oxide (In:Ga:Zn = 2:2:1)", "defect": "one added H", "method": "Plane-wave PAW DFT in VASP 6.6.1, with the potentials In_d, Ga_d_GW, Zn, O and H, at 450 eV, in a periodic amorphous cell of about 72 metal atoms, made self-consistent at the one k-point (¼, ¼, ¼). Each run begins with a rough one in PBEsol, which in a charged cell gives a BRMIX warning, as it starts from neutral atoms. Every run is a single point at a structure that r²SCAN relaxed in our DFT code, in a cell that a learned potential had quenched. A defect's structure is a minimum from a search about one site. It needn't be the lowest there, nor its charge the stable one. The cell has one defect for about 100 O, and a uniform background cancels any charge. Its O are matched to the perfect film's by the least movement, which also names any vacant site, and a distance from the defect is from the nearest of that site and its H. r²SCAN and LAK are meta-GGAs, and HSE06 is a screened hybrid. A shift is a core electron's binding energy, as XPS sees it, less its element's mean in the perfect cell. An initial-state shift has no hole, and is that of the depth of r²SCAN's 1s level, for the metals too. A shift with the hole comes from the cost in total energy of taking an electron from one atom's O 1s, In 3d, Ga 2p or Zn 2p shell and out of the cell, while the valence electrons relax, without spin, and the atoms and the other core electrons are held. That cost less the 1s level's depth is set against its mean over eight O, or two atoms of that metal, drawn at random from the perfect cell, and the difference is added to the initial-state shift. A defect's cell is aligned with the perfect one on the levels of the half of the atoms that lie furthest from the defect. The atoms described are any hydroxyl's O, the nearest metal to any H on metal and, where electrons are trapped, the nearby metal or pair of metals whose spheres gain most s electrons in r²SCAN. Beside an H, those must also match the metals that hold the electrons in our DFT code. If that leaves no O or no metal, the most changed one is added, which is that within 4 Å whose 1s level the defect moves most, up or down. In, Ga and Zn count as bonded to O within 2.65, 2.35 and 2.5 Å, and to H within 2.45, 2.2 and 2.25, and H to O within 1.3.", "film's_making": "The film is modelled by 8 cubic, periodic and stoichiometric cells of 168 atoms, with no surface and no hydrogen of their own. A learned potential cooled each from a melt, at 10 K/ps from 1,900 to 700 K, at no pressure. r²SCAN relaxed the cells to zero pressure, though a cube keeps a shear stress of about 1 GPa, and aged them: it put a vacancy (neutral, and +2) or a proton at each O, or a hydride beside each metal atom, relaxed, undid that and relaxed again, and kept any form that was over 0.04 eV lower with no O–O or metal–metal bond. A wider search can still find lower ones. A sputtered or ALD film isn't made so, and its structure may differ.", "known_errors": "An initial-state shift can have the wrong sign beside a defect: in our first 450 or so defects, r²SCAN's hole added 0.4 to 1.0 eV at a hydroxyl, and took 0.3 to 1.0 eV from a metal with trapped electrons, 0.2 ± 0.1 from a hydride's metal and 0.1 ± 0.2 from an O beside a vacancy. Beside a charged defect that was alone, with no free carriers, the shifts would be roughly 0.2 eV higher for each positive charge and lower for each negative one, which can be 100% of them, and that isn't added. The few drawn atoms leave the zero of the shifts with a hole unsure by about 0.04 eV, or 8% of a shift of 0.5 eV. In five defects' cells, a cutoff of 600 eV or four k-points moved r²SCAN's shifts by at most 0.01 eV, or 2% of their mean size. Between gases, such shifts were within about 5% of those of PySCF with all electrons, though each metal had only two or three gases. No larger cell was tried, and no second code has repeated a film.", "lab_check": "Against hydroxyls' measured O 1s shifts in eight crystalline hydroxides and oxyhydroxides, r²SCAN's were 14% (0.16 eV) off on average, mostly too small, which passes our bar of 25%. LAK's and HSE06's were 12% off. In amorphous InGaZnO₄, ZnGa₂O₄ and ZnAl₂O₄, seven separations of O 1s from a metal's line, less the same in that metal's own oxide, were 92% (0.23 eV) off in r²SCAN, which misses that bar, though the sources themselves scatter by 0.1 to 0.3 eV. The shifts of metal–metal bonds in GaSe and InSe had the right sign and were 33% too small, but are too few for a test. No shift at a vacancy or a hydride was checked.", "series": "XPS shifts: added H atoms in amorphous In–Ga–Zn oxide (In:Ga:Zn = 2:2:1)", "cell": {"name": "cell 4, site 80", "atoms_with_no_defect": "In28 Ga28 Zn14 O98", "side_Å": 13.07, "film's_density_g/cm³": 5.88}, "charge": "−1", "hydrogen_is": "H on metal", "atoms_within_4_Å_of_the_defect_or_described_below,_by_their_numbers_in_this_cell,_xyz_in_Å": "H 168: 0.00 0.00 0.00; In 22: 0.68 -0.24 1.72; In 15: -0.10 -0.32 -1.97; O 95: 1.67 1.56 1.20; O 127: -0.82 -2.15 -1.21; Ga 35: 1.16 2.34 -0.44; O 150: -2.14 0.68 -1.60; O 94: 1.15 1.48 -2.10; O 81: -0.62 2.78 0.03; O 87: 2.05 -1.79 1.05; O 84: 1.75 -1.55 -1.94; O 80: -1.09 0.12 2.85; Ga 51: -2.26 2.05 -0.31; In 10: 1.00 -2.87 -0.50; O 103: -0.14 -2.36 2.24; In 4: -2.84 -1.64 -1.21; O 92: -3.04 -1.82 0.92; O 125: 3.78 0.42 -0.37; O 123: -3.17 1.75 1.30; Ga 30: -2.31 1.42 2.92", "about_this_form": ["This form came from a search for H on metal, which usually isn't the lowest at this charge: in r²SCAN a hydroxyl beside a metal–metal bond is often lower."], "atoms": [{"line": "O 1s of atom 127", "is": "the most changed O within 4 Å", "neighbours_(and_how_many_O_each_metal_has)": "In at 2.08 Å (5 O), In at 2.08 Å (6 O), In at 2.11 Å (5 O)", "from_the_defect_Å": 2.6, "in_the_perfect_film": "In at 2.14 Å (6 O), In at 2.17 Å (5 O), In at 2.22 Å (6 O), In at 2.38 Å (6 O)", "moved_from_there_Å": 1.53, "initial-state_shift_in_r²SCAN_eV": -0.34, "of_which_the_change_from_the_perfect_film_eV": -0.48, "shift_with_the_hole_eV": {"r²SCAN": -0.59, "LAK": -0.6, "HSE06": -0.58}}, {"line": "In 3d of atom 22", "is": "the nearest metal to an H on metal", "neighbours": "O at 2.12, 2.13, 2.18, 2.20 and 2.34 Å; H at 1.86 Å; nearest metal In at 3.04 Å", "from_the_defect_Å": 1.86, "in_the_perfect_film": "O at 2.10, 2.11, 2.16, 2.22, 2.28 and 2.31 Å; nearest metal In at 3.01 Å", "moved_from_there_Å": 0.17, "initial-state_shift_in_r²SCAN_eV": -0.09, "of_which_the_change_from_the_perfect_film_eV": -0.04, "shift_with_the_hole_eV": {"r²SCAN": -0.24, "LAK": -0.28, "HSE06": -0.26}}], "other_atoms_within_4_Å": {"columns": "the atom (and its neighbours), its distance from the defect in Å, its initial-state shift in r²SCAN, and the change in that from the perfect film, in eV", "rows": ["In 15 (5 O and 1 H, was 6 O) 2.00 0.31 0.32", "O 95 (InGa2) 2.58 0.06 -0.28", "Ga 35 (4 O) 2.65 -0.03 -0.04", "O 150 (In3Ga) 2.75 0.26 0.00", "O 94 (InGa2) 2.81 0.57 -0.13", "O 81 (Ga2Zn) 2.84 -0.18 -0.08", "O 87 (In4) 2.92 -0.07 0.00", "O 84 (In3Zn) 3.04 -0.08 -0.11", "O 80 (In2Ga) 3.05 -0.30 -0.07", "Ga 51 (4 O) 3.07 0.14 0.01", "In 10 (5 O) 3.08 0.14 -0.10", "O 103 (In4) 3.26 -0.01 0.04", "In 4 (6 O) 3.49 -0.38 -0.56", "O 92 (In2Ga) 3.66 -0.39 -0.17", "O 125 (In3) 3.83 -0.10 -0.05", "O 123 (Ga2Zn) 3.85 0.26 -0.02", "Ga 30 (4 O) 3.98 0.02 0.01"]}, "initial-state_shifts_in_r²SCAN_of_the_cell's_98_O": {"mean_change_from_the_perfect_film_of_the_12_within_4_Å_eV": -0.11, "greatest_eV": {"here": 0.81, "at_the_same_sites_in_the_perfect_film": 0.83}, "number_over_+0.8_eV": {"here": 1, "at_the_same_sites_in_the_perfect_film": 1}}, "rough_addition_to_the_shifts_beside_the_defect_if_it_were_alone,_with_no_background_or_free_carriers,_as_a_point_charge_in_the_film's_calculated_static_permittivity_eV": -0.2, "mean_seconds_for_one_hole_on_16_vCPUs,_with_the_last_two_starting_from_r²SCAN's_orbitals": {"the start in PBEsol": 232, "r²SCAN": 424, "LAK": 401, "HSE06": 2186}, "run_times": ["r²SCAN ground state, with core levels and field gradients, in VASP, 2 runs (168 to 169 atoms): 577 to 670 s each on 16 vCPUs (AMD EPYC, Intel Xeon).", "single points with a core hole in r²SCAN, then LAK, then HSE06, in VASP, 2 runs (169 atoms): 2,848 to 3,639 s each on 16 vCPUs (AMD EPYC, Intel Xeon).", "LAK ground state, with core levels and field gradients, in VASP (169 atoms): 922 s on 16 vCPUs (Intel Xeon).", "HSE06 ground state, with core levels and field gradients, in VASP (169 atoms): 3,016 s on 16 vCPUs (Intel Xeon)."]}